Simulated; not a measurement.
{"formula": "Na3Y3NpTe8", "space_group": "R-3m", "property": "Bader charges", "method": {"name": "r²SCAN+rVV10, with Bader's analysis of the density", "program": "our DFT code", "known_error": "In our tests on over 100 crystals, our DFT code's and VASP's mean charges of an element differed by 0.01 e in the median, and by about 0.3 e at most, in perchlorates, where our DFT code's match a calculation with all the electrons."}, "notes": ["Sites are numbered by element in the order of the structure's list, and are given only where an element's atoms differ by 0.05 e or more.", "A Bader charge is not an oxidation state: in a salt it's usually smaller, and in an alloy it also counts how the atoms share the space.", "Our own script averages the atoms' charges, and gives any maximum of the density on a bond between two like atoms of a non-metal or metalloid to those atoms.", "The values leave out spin–orbit coupling.", "The remaining notes are on the crystal's structure and ground state.", "A partly filled 5f shell has several states in r²SCAN, and a calculation can end in one that is up to 0.1 eV per atom above the lowest, with another gap and another ranking of the magnetic orders.", "The ground state's moments on neptunium are the spins alone, without the orbital moments that spin–orbit coupling brings. The real moments on neptunium, and their order, may be quite different, or they may vanish.", "With moments on an open 5f shell, the gap in r²SCAN+rVV10 was typically one to two thirds of HSE06's in our tests, both without spin–orbit coupling, which may narrow them.", "With spin–orbit coupling a gap in r²SCAN+rVV10 is usually too narrow, so it needn't be nearer the real one than the gap without.", "r²SCAN+rVV10 can choose the wrong magnetic order, or give one to a crystal that really has none."], "caution": "The crystal's structure or ground state is in some doubt; see the notes after the results.", "structure": {"cell": {"a": 8.777, "c": 22.244}, "sites": [["Na", "9d", 0.5, 0, 0.5], ["Y", "9e", 0.5, 0, 0], ["Np", "3a", 0, 0, 0], ["Te", "6c", 0, 0, 0.2544], ["Te", "18h", 0.1667, 0.8333, 0.0783]], "relaxed_in": "r²SCAN+rVV10", "starting_structure": "a calculated one from the Alexandria database"}, "values": {"mean_charges_e": {"Na": 0.85, "Y": 1.87, "Np": 1.72, "Te": -1.24}, "charges_of_unlike_sites_e": {"Te1": -1.37, "Te2": -1.19}, "mean_basin_volumes_Å3": {"Na": 10.1, "Y": 16.4, "Np": 22.2, "Te": 48.9}}, "ground_state": {"method": "r²SCAN+rVV10", "program": "our DFT code", "energy_above_hull_meV_per_atom": 41, "magnetic_order": "ferromagnetic", "kind_of_order_is_decided_in_this_method": false}, "notes_on_the_results": {"notes": ["The remaining notes are on the crystal's structure and ground state.", "The magnetic order is undecided, since the states that were compared may fill their orbitals differently."]}, "run_times": {"this_property": ["Our DFT code, r²SCAN+rVV10 single point with Bader charges (15 atoms, 108 k-points, spin-polarised): 45 s on 16 vCPUs (Intel Xeon)."]}}